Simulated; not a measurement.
{"formula": "Ba2Zn4SnSi3", "space_group": "P4mm", "property": "orbital make-up of the electronic states", "method": {"name": "r²SCAN, with Löwdin's projections of the states", "program": "our DFT code", "known_error": "In our tests on 61 crystals, our DFT code and VASP agreed within 0.05 eV on a centre and 1 point on a share nine times in ten, but another choice of orbitals often changes a share by 10 to 60% of itself, and typically moves a centre by 0.1 eV, or by 0.3 for an early metal's d and 0.7 for a metal's p."}, "notes": ["Our DFT code projects the states on free atoms' orbitals, made orthogonal by Löwdin's method, and our own script averages over energy, so counts and shares are approximate.", "A shell's centre is the mean energy of the middle 80% of its filled states, over all its element's atoms, and its marks are the means around their 10% and 90% points. Its count includes its share of the bonds, so a formally empty shell has one too.", "In our tests against measurement (in arXiv:1505.05245 and arXiv:2007.11150), r²SCAN put the d states of Zn and Cd 1.6 to 3.2 eV too high.", "Energies are from the Fermi level, and states are counted down to −17 eV. A shell may have gaps between its marks, so its centre is a mean and needn't be a level. Weight in a distant band can pull a mark far out, and the centre too.", "Densities of states are of both spins, and are converged to about 5%, except beside narrow peaks and in dips. Those at the Fermi level are averaged over about 0.1 eV, so beside a steep edge they take in its tail.", "The rest of the states lies in shells that aren't named, such as most elements' outer s, or in no orbital, as between the atoms. Most metals' empty p shells aren't projected on, so their neighbours' counts and shares take in part of that weight.", "The empty d shell of Ba is projected on for the shares, and not for the counts.", "The d shell of Ba is wide enough to take in part of the neighbours' states, so its weight at the Fermi level can be too high.", "These states are calculated without spin–orbit coupling, which would split Ba 5p and Sn 5p."], "structure": {"cell": {"a": 4.566, "c": 10.443}, "sites": [["Ba", "1a", 0, 0, 0], ["Ba", "1b", 0.5, 0.5, 0.4826], ["Zn", "2c", 0.5, 0, 0.2381], ["Zn", "2c", 0.5, 0, 0.7591], ["Sn", "1a", 0, 0, 0.6155], ["Si", "1a", 0, 0, 0.3572], ["Si", "1b", 0.5, 0.5, 0.1138], ["Si", "1b", 0.5, 0.5, 0.8813]], "relaxed_in": "r²SCAN", "starting_structure": "a calculated one, made by putting other elements into a structure from the Materials Project or the Crystallography Open Database and relaxing it with the learned potential PET-OMat"}, "values": {"filled_shells": {"Ba 5p": {"electrons_per_atom": 6.0, "centre_eV": -13.75, "lower_mark_eV": -14.0, "upper_mark_eV": -12.5}, "Zn 3d": {"electrons_per_atom": 10.0, "centre_eV": -7.69, "lower_mark_eV": -8.0, "upper_mark_eV": -7.4}, "Sn 5s": {"electrons_per_atom": 1.6, "centre_eV": -7.82, "lower_mark_eV": -9.7, "upper_mark_eV": -3.4}, "Sn 5p": {"electrons_per_atom": 3.8, "centre_eV": -2.8, "lower_mark_eV": -7.0, "upper_mark_eV": -0.8}, "Si 3p": {"electrons_per_atom": 3.8, "centre_eV": -2.97, "lower_mark_eV": -6.9, "upper_mark_eV": -1.0}}, "states_at_the_fermi_level_per_eV_per_atom": 0.16, "mean_states_per_eV_per_atom_in_ranges_from_the_fermi_level": {"−1.5 to 0 eV": 0.32, "−0.3 to 0 eV": 0.19, "0 to 0.3 eV": 0.14, "0 to 1.5 eV": 0.32}, "shares_at_the_fermi_level_percent": {"Si 3p": 35, "Ba 5d": 18, "Sn 5p": 15, "Zn 3d": 2, "Sn 5s": 1, "the rest": 30}, "states_at_the_fermi_level_per_eV_per_atom_of_its_element": {"Ba 5d": 0.14, "Zn 3d": 0.006, "Sn 5s": 0.011, "Sn 5p": 0.25, "Si 3p": 0.18}}, "ground_state": {"method": "r²SCAN", "program": "our DFT code", "energy_above_hull_meV_per_atom": 22, "magnetic_order": "none"}, "notes_on_the_results": {"notes": ["Within 1.5 eV of the Fermi level the density of states, per eV and atom and averaged over about 0.1 eV, is highest (0.54) at +1.15 eV. Within 1.5 eV of the Fermi level it is lowest (0.13) at +0.05 eV."]}, "run_times": {"this_property": ["Our DFT code, r²SCAN single point with density of states, 2 runs (10 atoms, 256 k-points, 1,575-point k-mesh for the density of states): 28 to 31 s each on 16 vCPUs (AMD EPYC).", "Of these, the runs added for the analysis of the shells (methods run: r²SCAN) used 7.5 vCPU-minutes.", "Of these, the runs added for the analysis of the Fermi level (methods run: r²SCAN) used 8.3 vCPU-minutes.", "A calculation may also rest on runs that weren't added for it."]}}